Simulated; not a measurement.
{"formula": "C14H8CuF4N4O4", "space_group": "P-1", "property": "magnetic ordering temperature, exchange couplings and magnons", "method": {"name": "r²SCAN+rVV10 fit to collinear orders' energies, with a classical Monte Carlo", "program": "The DFT code and UppASD 6.0.2", "known_error": "Our tests had too few crystals with such spins to give its error."}, "notes": ["These values belong to the calculated collinear order, which may well not be the real one, and another order would have others.", "The couplings are from the energies of collinear orders, with the relaxed crystal held. 14 runs were made, in cells of up to 70 atoms. The k-meshes have 12 to 18 points.", "The Curie–Weiss temperature is much rougher than an ordering temperature, and can have the wrong sign where couplings compete.", "With the same couplings, quantum spins S would have mean-field and Curie–Weiss temperatures (S + 1)/S times as large as these classical ones.", "The remaining notes are on the crystal's structure and ground state.", "r²SCAN binds monovalent Cu in oxides too weakly against divalent Cu and the metal, by about 0.1 eV for each Cu atom in our test against measurement. So it makes Cu₂O unstable against CuO and Cu, though the real one is stable.", "Without a U, the gap in r²SCAN+rVV10 of a compound with moments on an open d shell can be several times too narrow.", "r²SCAN+rVV10 can choose the wrong magnetic order, or give one to a crystal that really has none."], "caution": "Some of these results are doubtful; see the notes after them.", "structure": {"cell": {"a": 7.016, "b": 7.125, "c": 7.538, "alpha": 85.08, "beta": 77.52, "gamma": 78.66}, "sites": [["Cu", "1a", 0, 0, 0], ["C", "2i", -0.0031, 0.2036, 0.6477], ["C", "2i", 0.1757, 0.2901, 0.0348], ["C", "2i", 0.2766, 0.8285, 0.434], ["C", "2i", 0.2784, 0.9043, 0.2614], ["C", "2i", 0.3399, 0.4022, 0.0157], ["C", "2i", 0.4256, 0.4798, 0.8494], ["C", "2i", 0.4175, 0.4248, 0.1655], ["O", "2i", 0.0201, 0.3347, 0.1482], ["O", "2i", 0.216, 0.1488, 0.9318], ["N", "2i", 0.1021, 0.7611, 0.4883], ["N", "2i", 0.106, 0.8839, 0.2115], ["H", "2i", 0.0511, 0.7051, 0.6159], ["H", "2i", 0.1396, 0.2404, 0.6425], ["H", "2i", 0.3837, 0.8134, 0.5195], ["H", "2i", 0.3923, 0.9667, 0.1703], ["F", "2i", 0.3584, 0.4636, 0.6997], ["F", "2i", 0.3422, 0.3502, 0.3295]], "relaxed_in": "r²SCAN+rVV10", "starting_structure": "a measured one from the Crystallography Open Database"}, "values": {"curie_temperature_K": null}, "ground_state": {"method": "r²SCAN+rVV10", "program": "dft", "energy_above_hull_meV_per_atom": 275, "magnetic_order": "ferromagnetic", "kind_of_order_is_decided_in_this_method": false}, "notes_on_the_results": {"notes": ["The fit is too poor for any of the figures below to be given as a value. Such a misfit comes from couplings of more than two spins, from orbitals that are filled differently in different orders, or from longer couplings than could be fitted.", "They are fitted to E = −Σ J e·e over pairs of unit vectors, so a positive J favours parallel spins. There are 5 couplings, out to 9.1 Å, which take in those of longer bonds. Of the couplings, 2 are too small to tell from none, and taken as none. The fit misses the energies by 0.00 meV per spin, where those energies span 0.04 meV per spin. The spins are Cu 1.0 μB, by the orders' net moments.", "The chief couplings in meV, each with the first atom's number of such neighbours: Cu–Cu 0.00 (2 at 7.02 Å), −0.01 (2 at 7.13 Å), −0.01 (2 at 8.96 Å).", "All of one atom's couplings add up to: Cu −0.04 meV.", "Cooled in UppASD, the model ends in a spiral or canted state, 0.04 meV per spin below this order. In that state the Cu–Cu pairs at 7.13 Å that are parallel in this order have a mean cosine of −1.00, and the Cu–Cu pairs at 8.96 Å that are parallel in this order have a mean cosine of −1.00.", "In a classical Monte Carlo (UppASD) the cooled state orders at 0.03 K, against 0.12 K in mean field. That state isn't the collinear order that was calculated. In one direction its order has next to no stiffness, since its layers or chains are hardly coupled or since couplings cancel, and a lone layer or chain of such spins never quite orders. So the Monte Carlo's figure is only an estimate: the temperature at which the order spreads across the finite sample that was simulated, or across one of its layers. Whether and where the real crystal orders would depend on its anisotropy and on quantum fluctuations, which are left out. The Curie–Weiss temperature is −0.16 K.", "The remaining notes are on the crystal's structure and ground state.", "Its volume ends 7% smaller than in the measured structure from which it began. The calculation leaves out thermal and zero-point expansion.", "The magnetic order is undecided, since the lowest states are too close to rank with confidence. The spins lie 7.0 Å or more apart and hardly couple, so they would be paramagnetic at all but the lowest temperatures."]}, "run_times": {"this_property": ["r²SCAN+rVV10 single point, 14 runs (70 atoms, spin-polarised): from 13 s (12 k-points) to 27 s (16 k-points) on 16 vCPUs (AMD EPYC), summing to 4.7 min.", "UppASD, classical Heisenberg Monte Carlo temperature scan with the model's ground state (1 spin and 3 couplings per cell, supercells of some thousands of spins): 3.0 min on 16 vCPUs (AMD EPYC).", "Together these used 2.1 vCPU-hours."]}}